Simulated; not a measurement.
{"formula": "PdInBi", "space_group": "F-43m", "property": "band gap", "method": {"name": "HSE06, without phonons or spin–orbit coupling, but for the values that name the coupling", "program": "dft", "known_error": "In our tests HSE06 closed several narrow gaps, of up to 0.3 eV, and an optical one of 0.75 eV. A zero can also be false where the real crystal has a lower symmetry."}, "values": {"band_gap_eV": 0.0, "band_gap_with_spin_orbit_eV": 0.0}, "structure": {"cell": {"a": 6.614}, "sites": [["Pd", "4a", 0, 0, 0], ["In", "4c", 0.25, 0.25, 0.25], ["Bi", "4d", 0.75, 0.75, 0.75]], "relaxed_in": "r²SCAN", "starting_structure": "a calculated one from the Alexandria database"}, "ground_state": {"method": "r²SCAN", "program": "dft", "energy_above_hull_meV_per_atom": 67, "band_gap_eV": 0.0, "band_gap_with_spin_orbit_eV": 0.0, "magnetic_order": "none"}, "notes_on_the_results": {"notes": ["When HSE06 is made self-consistent with spin–orbit coupling, there is still no gap."]}, "run_times": {"this_property": ["HSE06 single point with band energies (3 atoms, 6×6×6 k-mesh, bands at 3 k-points): 13 s on 16 vCPUs (AMD EPYC).", "r²SCAN+SOC single point with band energies (3 atoms, 7×7×7 k-mesh, with a search for the band edges over many further k-points): 14 s on 4 vCPUs (AMD EPYC).", "HSE06+SOC single point with band energies (3 atoms, 6×6×6 k-mesh, bands at 1 k-point): 38 s on 16 vCPUs (AMD EPYC).", "Together these used 15 vCPU-minutes."]}}